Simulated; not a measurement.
{"formula": "EuYTl2", "space_group": "P4/mmm", "property": "electric field gradients and quadrupole couplings", "method": {"name": "r²SCAN", "program": "dft", "known_error": "In our tests on 74 crystals, none a known magnet or with a U, 83 quadrupole couplings lay typically 10% from the measured ones, but small ones can be far off, and in four salts with nearly degenerate d orbitals Fe's Mössbauer splittings were mostly 1.6 to 3 times too large."}, "notes": ["The gradients are for atoms at rest. Vzz is the tensor's principal value of largest size. A coupling is the size of eQVzz/h, for the isotope's tabulated quadrupole moment Q (Stone, IAEA, INDC(NDS)-0833, 2021).", "Spin–orbit coupling is left out, which can move the gradients at and beside Eu and Tl. In our tests it moved some heavy elements' by next to nothing, and Bi's in Bi₂Se₃ by over half.", "We haven't compared a gradient at Eu with measurement, so the known error doesn't cover it.", "We haven't compared a gradient at Tl with measurement, so the known error doesn't cover it.", "The gradients are those of the magnetic state, whose order, uneven filling of the orbitals or slight distortion can give a site a gradient or an asymmetry that the structure's symmetry forbids. Where it makes a site's atoms differ, the largest is given. An NQR line leaves out the hyperfine field of that order, which would split it.", "The remaining notes are on the crystal's structure and ground state.", "r²SCAN puts Eu's filled 4f levels too high, which narrows the gap of a compound of divalent Eu or closes it, and its volume can be 5% too small.", "r²SCAN can choose the wrong magnetic order in a metal."], "caution": "Some of these results are doubtful; see the notes after them.", "values": {"sites": {"Eu": {"Vzz_1e21_V_per_m2": -3.83, "asymmetry": 0.0, "Vzz_axis": "along c", "isotope": "151Eu", "quadrupole_coupling_size_MHz": 83.7, "highest_NQR_line_MHz": 25.1}, "Y": {"Vzz_1e21_V_per_m2": 3.25, "asymmetry": 0.0}, "Tl": {"Vzz_1e21_V_per_m2": 2.23, "asymmetry": 0.0}}}, "structure": {"cell": {"a": 3.87, "c": 7.733}, "sites": [["Eu", "1a", 0, 0, 0], ["Y", "1b", 0, 0, 0.5], ["Tl", "2h", 0.5, 0.5, 0.2671]], "relaxed_in": "r²SCAN", "starting_structure": "a calculated one from the Alexandria database"}, "ground_state": {"method": "r²SCAN", "program": "dft", "energy_above_hull_meV_per_atom": 5, "magnetic_order": "ferromagnetic", "kind_of_order_is_decided_in_this_method": false}, "notes_on_the_results": {"notes": ["At Y and Tl, a coarser mesh of k-points may change the gradient by up to a quarter, or by 0.04 × 10²¹ V/m² where it is small.", "The remaining notes are on the crystal's structure and ground state.", "Learned potentials relaxed some other structures of this formula and put them higher, and DFT didn't calculate them, so one may still be lower.", "The magnetic order is undecided, since the lowest states are too close to rank with confidence."]}, "run_times": {"this_property": ["r²SCAN single point with electric field gradients, 2 runs (4 atoms, spin-polarised): 44 s (3,388 k-points) and 1.8 min (8,820 k-points) on 16 vCPUs (Intel Xeon)."]}}